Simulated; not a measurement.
{"formula": "Ge3Si2O(PO4)6", "space_group": "P-31c", "property": "Seebeck coefficient against doping and temperature", "of": {"carriers": "holes"}, "method": {"name": "Boltzmann equation at a constant relaxation time, on r²SCAN's bands with spin–orbit coupling", "program": "The DFT code and BoltzTraP2 26.3.1", "known_error": "In our only tests with gaps over 1 eV in r²SCAN, on three oxides and TiCoSb, whose gaps reach 2.2 eV, it fell short of all 14 measured coefficients, typically by a third. Our checks add no k-points between the lines that a note describes, so a value can occasionally be off by several times what they show, above all where many bands cross near an edge, as in a supercell."}, "notes": ["Each mass is that of one parabolic band with as many holes and the same conductivity or Seebeck coefficient.", "The values without an axis are for grains of all orientations side by side.", "While one sign of carrier conducts, the coefficient depends on how the relaxation time changes with energy, and not on its length. The second set of values has scattering in proportion to the density of states, which in doped crystals missed measurements by more, nearly always falling short, and sometimes had the wrong sign.", "The highest power factor is sought among the dopings of 10¹⁷ to 10²¹ per cm³ that give the coefficient the carriers' own sign, and leave the Fermi level within 0.5 eV of the gap.", "Doping only moves the Fermi level in the static crystal's bands, which is crude at 10²¹ per cm³. Phonon drag and polarons are left out, and whether the crystal can be so doped or so heated isn't calculated.", "The remaining notes are on the crystal's structure and ground state.", "The gap in r²SCAN is typically 20 to 30% too narrow, by our tests."], "caution": "Some of these results are doubtful; see the notes after them.", "structure": {"cell": {"a": 7.98, "c": 16.496}, "sites": [["Ge", "2c", "1/3", "2/3", 0.25], ["Ge", "4f", "1/3", "2/3", 0.5241], ["Si", "4e", 0, 0, 0.1531], ["P", "12i", 0.0475, 0.3855, 0.3922], ["O", "2a", 0, 0, 0.25], ["O", "12i", 0.0463, 0.207, 0.8828], ["O", "12i", 0.1155, 0.5405, 0.9105], ["O", "12i", 0.1373, 0.4717, 0.311], ["O", "12i", 0.1988, 0.4445, 0.4592]], "relaxed_in": "r²SCAN", "starting_structure": "a measured one from the Crystallography Open Database"}, "values": {"net_doping_per_cm3": [1e+18, 1e+19, 1e+20, 1e+21], "seebeck_coefficient_microvolt_per_K": {"300 K": [746, 548, 350, 155], "600 K": [799, 601, 402, 203], "900 K": [827, 629, 430, 231]}, "seebeck_coefficient_with_scattering_by_density_of_states_microvolt_per_K": {"300 K": [717, 519, 323, null], "600 K": [797, 599, 401, 207], "900 K": [838, 640, 442, 246]}, "seebeck_coefficient_by_axis_microvolt_per_K": {"a": {"300 K": [736, 538, 340, 144], "600 K": [782, 583, 385, 184], "900 K": [803, 605, 406, 205]}, "c": {"300 K": [null, null, null, null], "600 K": [null, null, null, null], "900 K": [null, null, null, null]}}, "conductivity_over_relaxation_time_1e18_per_ohm_m_s": {"300 K": [null, null, null, null], "600 K": [null, null, null, null], "900 K": [null, null, null, null]}, "conductivity_over_relaxation_time_by_axis_1e18_per_ohm_m_s": {"a": {"300 K": [0.002, 0.02, 0.2, 1.7], "600 K": [0.0013, 0.013, 0.13, 1.2], "900 K": [0.00098, 0.0098, 0.097, 0.89]}, "c": {"300 K": [null, null, null, null], "600 K": [null, null, null, null], "900 K": [null, null, null, null]}}, "fermi_level_below_the_valence_band_top_eV": {"300 K": [-0.17, -0.11, -0.05, 0.02], "600 K": [-0.39, -0.27, -0.15, -0.02], "900 K": [-0.62, -0.44, -0.26, -0.07]}, "conductivity_mass_in_electron_masses": {"300 K": [null, null, null, null], "600 K": [null, null, null, null], "900 K": [null, null, null, null]}, "seebeck_mass_in_electron_masses": {"300 K": [7.1, 7.1, 7.0, 6.4], "600 K": [5.3, 5.3, 5.3, 4.9], "900 K": [4.4, 4.4, 4.4, 4.2]}, "highest_power_factor_over_relaxation_time_1e10_W_per_m_K2_s": {"300 K": null, "600 K": null, "900 K": null}, "doping_at_that_power_factor_per_cm3": {"300 K": null, "600 K": null, "900 K": null}, "seebeck_coefficient_at_that_power_factor_microvolt_per_K": {"300 K": null, "600 K": null, "900 K": null}, "gap_of_these_bands_eV": 5.36}, "ground_state": {"method": "r²SCAN", "program": "dft", "energy_above_hull_meV_per_atom": 0, "magnetic_order": "none"}, "notes_on_the_results": {"notes": ["The holes are so heavy that they may hop rather than move in bands, which the calculation assumes.", "The bands have a gap of 5.36 eV, against a gap of 5.36 eV without spin–orbit coupling.", "The sums count the calculated bands' states within 1.2 eV of the band edges, with BoltzTraP2's limit on the Fermi function's argument (fd._FD_XMAX) set to 60. For the second set, our script finds the mean squared velocity at each energy in bins of 0.005 meV, on up to eight randomly shifted k-meshes.", "BoltzTraP2 interpolated the bands from 121 k-points that symmetry leaves distinct, and misses further points near the edges by about 1 meV. The crystal's lattice planes lie up to 16.5 Å apart, so each k-point near a band edge was put on a line of 12 across the zone, at right angles to those planes. As a check, the sums were repeated with lines of half as many, and with a Fourier series that is smoother from one line to the next, each time with other random shifts. That changes the given tables of Seebeck coefficients and conductivities by 5% or less, with a coefficient's size taken as at least 86 μV/K and at most 500. Any that it changes by over 5%, or doesn't give, is null, as is an axis's coefficient wherever its conductivity is. So is any mass or power factor that rests on one, or itself changes by over 10%, or whose best doping isn't settled."]}, "run_times": {"this_property": ["r²SCAN+SOC single point with band energies, 3 runs (72 atoms, 12 k-points): from 94 s (bands at 12 k-points) to 4.4 min (bands at 39 k-points) on 16 vCPUs (Intel Xeon), summing to 7.6 min.", "r²SCAN+SOC single point with band energies (72 atoms, 12 k-points, bands at 88 k-points): 6.4 min on 16 vCPUs (Intel Xeon).", "BoltzTraP2, band interpolation and Boltzmann transport, 3 runs (72 atoms, 34 bands): from 21 s (121 irreducible k-points) to 28 s (88 irreducible k-points) on 4 vCPUs (AMD EPYC), summing to 73 s.", "Together these used 3.8 vCPU-hours."]}}